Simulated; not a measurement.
{"formula": "LiCaCeCl6", "space_group": "P-31c", "property": "effective masses", "method": {"name": "r²SCAN+U without spin–orbit coupling or phonons, as the bare bands' conductivity masses, averaged over each edge's carriers at 300 K", "program": "The DFT code and BoltzTraP2 26.3.1"}, "notes": ["A carrier's mass is the harmonic mean over directions.", "The distance to the next band is the least at one k-point, among the states within 0.1 eV of the edge.", "A density-of-states mass is that of one band with both spins which would hold as many carriers.", "The moments are held in their order, which a real crystal may have lost at 300 K. Another order, even of nearly the same energy, can halve or double a heavy mass.", "Values are capped at 50 mₑ. A heavier mass is only rough, and the interpolation's noise can make it far too light.", "These masses can depend strongly on the U, and with the same U two codes differed by a quarter in one of our tests. Real carriers in such a crystal may hop as small polarons, which are left out.", "The remaining notes are on the crystal's structure and ground state.", "In our tests on UO₂, CeO₂ and CeF₃, the gap in r²SCAN+U was about 1 to 3 eV too narrow (against the measured gaps in Chen and Kaltsoyannis, J. Phys. Chem. C 126, 11426, 2022; Lukens et al., Chemical Science, 2023; and Itoh et al., Journal of Luminescence, 2009).", "r²SCAN+U can choose the wrong magnetic order, or give one to a crystal that really has none."], "caution": "Some of these results are doubtful; see the notes after them.", "structure": {"cell": {"a": 6.736, "c": 12.21}, "sites": [["Li", "2c", "1/3", "2/3", 0.25], ["Ca", "2b", 0, 0, 0], ["Ce", "2d", "2/3", "1/3", 0.25], ["Cl", "12i", 0.0199, 0.3486, 0.1273]], "relaxed_in": "r²SCAN+U (U = 1 eV on Ce)", "starting_structure": "a calculated one from the Alexandria database"}, "values": {"electron_mass_mₑ": "over 50", "electron_masses_by_direction_mₑ": {"in the ab plane": "over 50", "along c": "over 50"}, "electron_density_of_states_mass_mₑ": 24, "effective_density_of_conduction_states_at_300_K_per_cm3": 2.9e+21, "conduction_bottom_at": "M", "distance_to_the_next_conduction_band_of_its_spin_eV": 0.0, "distance_to_the_conduction_bottom_of_the_other_spin_eV": 0.85, "hole_mass_mₑ": "over 50", "hole_masses_by_direction_mₑ": {"in the ab plane": "over 50", "along c": "over 50"}, "hole_density_of_states_mass_mₑ": 29, "effective_density_of_valence_states_at_300_K_per_cm3": 4e+21, "valence_top_at": "M", "distance_to_the_next_valence_band_of_its_spin_eV": 0.0, "distance_to_the_valence_top_of_the_other_spin_eV": 1.89}, "ground_state": {"method": "r²SCAN+U", "program": "dft", "energy_above_hull_meV_per_atom": 44, "magnetic_order": "ferromagnetic", "kind_of_order_is_decided_in_this_method": false}, "notes_on_the_results": {"notes": ["Electrons, whose edge lies at M: 140 mₑ in the ab plane and 120 along c, with a harmonic mean of 140. Their density-of-states mass, that of one band with both spins which would hold as many carriers as all their valleys do, is 24.0 mₑ. At the edge's own wavevector, the next band of its spin lies 0.03 eV higher. Among the states within 0.1 eV of the edge, that vertical distance falls to zero. The other spin's edge lies about 0.85 eV higher.", "Holes, whose edge lies at M: 23000 mₑ in the ab plane and 68000 along c, with a harmonic mean of 29000. Their density-of-states mass, that of one band with both spins which would hold as many carriers as all their valleys do, is 29.3 mₑ. Two bands of one spin meet at the edge, to within 5 meV. The other spin's edge lies about 1.89 eV lower.", "The gap of these bands, 2.14 eV, is well under HSE06's, 4.81, so their edges may be other states than the real ones, or have other shapes.", "The conduction band may be cerium's 4f, which r²SCAN misplaces.", "The remaining notes are on the crystal's structure and ground state.", "The magnetic order is undecided, since the lowest states are too close to rank with confidence."], "on_the_method": {"known_error": "We have no test on magnets or on bands as narrow as its electrons' and holes', whose masses depend strongly on the functional and the U, and whose real carriers often hop as small polarons."}}, "run_times": {"this_property": ["r²SCAN+U single point with band energies, 4 runs (18 atoms, 108 k-points, spin-polarised): from 43 s (bands at 28 k-points) to 3.1 min (bands at 320 k-points) on 16 vCPUs (Intel Xeon), summing to 7.6 min.", "BoltzTraP2, band interpolation and Boltzmann transport (18 atoms, 8 bands, 24 irreducible k-points): 5 s on 4 vCPUs (AMD EPYC).", "Together these used 2.0 vCPU-hours."]}}